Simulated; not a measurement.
{"material": "amorphous SiO₂/largely crystalline HfO₂ with an oxide layer of 75% Ge and 25% Ba", "family": "dipole layers between amorphous silica and largely crystalline hafnia", "design": {"dopant": "Ba", "codopant": "Ge", "share": 75}, "added_cations_1e14_per_cm2": {"Ba": 1.81, "Ge": 5.44}, "method": "Learned potentials made this structure. NEP89 quenched the two films, and PET-MAD relaxed them, and then, with every mass set to 25 u, melted the middle of the stack at 5000 K, held it at 3200 K for 4.5 ps, cooled it to 1400 K in 9 ps and then to 100 K, and relaxed it. r²SCAN at 500 eV (PAW, Γ point, dipole correction) then relaxed it for up to 12 steps, towards 0.12 eV/Å. Atoms tagged 0 stayed where the potentials put them, and those tagged 2 moved as one body. The undoped stacks' and crystalline oxides' values were calculated beforehand in the DFT code, with the same PAW files. A threshold shift is the vacuum step of a blank, which is the same stack with a layer of HfO₂, less this stack's.", "check_against_measurements": "This method missed its check: for six elements, differences between mean shifts were 0.32 V off, where 0.25 was allowed and predicting no change gives 0.44. That supports a large change's direction, and not its size. The other quantities are unchecked. No measured shift was compared for Ba. No measured shift was compared for Ge.", "limits": "There is no silicon channel, gate metal or fixed charge, and the layer was put at the interface by hand. The potentials have no explicit long-range electrostatics. PET-MAD's energies favour large dipoles more than r²SCAN's do, so it probably exaggerates differences between layers. The slab's free faces can set its gap. The melt's height is fixed by an assumed volume for each oxide, which the added thickness mostly repeats.", "note": "This is one small glass. Its step scatters from glass to glass by 0.6 to 1.2 V, depending on the layer, so only the mean of many is a prediction. A state's shares are as the DFT code divides it among the atoms, and another division would give other shares.", "zero_of_the_shifts": "The blank only adds HfO₂ to HfO₂, which should shift nothing, yet its vacuum step lies 0.26 ± 0.05 V from that of the stack with no layer, for an unknown cause. So the zero of these shifts is unsure by about that much, and those from the blank were mostly more negative than the measured ones.", "threshold_shift_of_all_cells_V": {"mean": -0.513, "standard_error": 0.077, "cells": 126, "mean_from_the_stack_with_no_layer": -0.243}, "r2SCAN": {"vacuum_step_hafnia_less_silica_eV": -0.996, "slab_gap_eV": 4.166, "highest_filled_state_shares": {"Si": 0.02, "O": 0.95, "Hf": 0.0, "Ge": 0.02, "Ba": 0.0}, "lowest_empty_state_shares": {"Si": 0.0, "O": 0.41, "Hf": 0.55, "Ge": 0.04, "Ba": 0.0}, "threshold_shift_V": -0.251, "largest_force_left_eV_per_angstrom": 0.041, "dopants": {"Ba": {"effective_coordination_number": 6.02, "oxygen_bond_angstrom": 2.777, "share_of_its_oxygens_on_Si": 0.46, "share_of_its_oxygens_on_Hf": 0.62}, "Ge": {"effective_coordination_number": 4.13, "oxygen_bond_angstrom": 1.762, "share_of_its_oxygens_on_Si": 0.48, "share_of_its_oxygens_on_Hf": 0.48}}, "Si_O_Si_bridges": 39, "oxygens_on_one_Si": 17, "O_O_bonds": 0}, "structure_from_the_learned_potentials": {"cell_angstrom": [10.5, 10.5, 29.0], "elements": "Si O O O O O O Si O Si O O Si O Si Si O O O O O O O Si O Si Si Si O Si O O Si O Si O O O Si Si O O O O O O Si Si O O O O O O Si Si O O O O O Si Si O O O O Si O Si O Si Hf O O Hf O O Hf Hf Hf O O Hf O O Hf O O O O O O Hf Hf O O Hf O O O O O O O O Hf O O Hf O O Hf Hf O O Hf O O O O O O Hf O Hf O O O Hf O O O Hf Hf Hf Hf O O O O O Hf Hf Ge Ge O Ge O Ba O O Ba Ge O O O O Ge O O Ge O O O O", "tags": "1110101010101110100110010101011000111110100101100001110011010011010000012111122211122211212122121112111211122212212212112221211112122121212122221111111111111111111111", "positions_angstrom": [[9.581, 9.294, 12.777], [2.934, 8.275, 11.777], [0.583, 6.99, 11.64], [4.388, 4.452, 6.079], [4.597, 10.483, 15.257], [7.135, 4.186, 6.012], [0.412, 4.45, 11.261], [8.097, 5.47, 6.388], [4.522, 6.21, 13.048], [2.338, 1.19, 5.824], [6.407, 1.366, 9.812], [5.652, 2.505, 7.456], [5.458, 8.17, 9.575], [7.716, 6.318, 10.161], [1.731, 9.466, 16.948], [0.326, 8.301, 8.448], [4.579, 9.41, 10.19], [5.387, 7.601, 8.057], [7.51, 8.94, 6.99], [3.534, 0.514, 11.941], [2.702, 5.699, 11.16], [2.685, 3.723, 7.791], [7.8, 0.941, 7.581], [1.292, 5.567, 12.029], [9.202, 10.196, 5.435], [6.82, 2.492, 10.936], [0.176, 9.542, 5.766], [3.929, 6.593, 11.681], [9.549, 5.746, 5.687], [0.939, 2.935, 11.135], [8.618, 8.433, 11.773], [5.148, 8.707, 5.795], [6.307, 1.23, 8.228], [0.181, 9.492, 7.38], [1.322, 8.344, 11.206], [8.027, 7.494, 16.129], [9.463, 8.172, 9.305], [6.946, 8.714, 9.846], [7.387, 5.059, 9.161], [5.132, 10.328, 6.051], [1.996, 7.955, 16.44], [1.743, 5.409, 5.851], [5.978, 4.854, 8.293], [4.94, 6.926, 10.482], [0.517, 6.892, 7.658], [3.574, 1.872, 9.408], [5.336, 9.2, 14.571], [0.481, 6.482, 6.084], [0.49, 7.967, 5.298], [2.345, 2.781, 5.366], [3.814, 0.568, 5.506], [0.534, 9.484, 12.023], [1.461, 8.571, 9.602], [1.523, 5.361, 13.58], [2.765, 4.144, 6.221], [6.256, 7.944, 6.726], [7.453, 3.763, 10.131], [5.038, 9.122, 12.953], [8.501, 5.274, 7.963], [5.297, 2.838, 11.59], [6.557, 0.323, 5.388], [7.849, 10.387, 6.319], [4.098, 9.538, 11.727], [6.902, 9.666, 14.731], [1.267, 0.123, 5.194], [1.046, 2.508, 9.567], [5.297, 0.058, 7.677], [2.272, 2.344, 8.537], [1.971, 1.234, 7.407], [5.749, 4.013, 6.902], [7.004, 6.656, 6.108], [8.238, 7.866, 10.299], [9.947, 2.136, 23.371], [2.066, 3.18, 16.338], [10.384, 1.848, 17.645], [0.717, 5.532, 19.591], [6.687, 10.283, 17.675], [3.549, 3.884, 23.798], [2.106, 7.383, 22.276], [4.697, 5.632, 23.364], [3.225, 3.794, 18.087], [8.549, 9.057, 19.061], [1.158, 7.464, 20.018], [9.945, 5.635, 23.379], [5.947, 5.634, 21.779], [5.989, 0.382, 23.745], [0.68, 2.126, 19.633], [1.986, 3.862, 19.999], [8.797, 7.386, 23.806], [9.965, 3.715, 19.705], [8.8, 0.392, 23.806], [9.862, 0.615, 19.886], [8.798, 3.883, 23.801], [4.696, 9.13, 23.369], [10.445, 9.113, 19.829], [0.696, 9.128, 21.794], [1.852, 0.161, 20.188], [8.467, 4.258, 18.402], [9.615, 8.416, 14.184], [0.74, 3.886, 23.744], [9.701, 5.877, 18.397], [10.455, 2.149, 14.657], [2.492, 1.867, 18.542], [3.224, 9.132, 21.982], [6.848, 5.426, 18.035], [1.642, 0.265, 16.006], [3.471, 7.121, 17.773], [8.476, 2.136, 21.982], [0.74, 0.385, 23.744], [7.362, 7.385, 22.272], [6.512, 5.033, 15.061], [3.548, 7.383, 23.796], [9.947, 9.134, 23.381], [5.682, 5.78, 19.688], [8.475, 9.137, 21.995], [3.221, 5.633, 21.98], [6.286, 6.534, 16.389], [0.703, 2.134, 21.788], [4.802, 0.355, 19.713], [2.007, 5.531, 18.0], [0.695, 5.638, 21.792], [3.227, 2.132, 21.987], [5.99, 3.89, 23.744], [6.019, 2.23, 19.54], [3.549, 0.381, 23.8], [8.679, 0.507, 18.167], [9.022, 10.331, 16.319], [7.207, 0.511, 20.137], [3.129, 9.541, 17.913], [7.363, 0.386, 22.278], [4.312, 5.472, 16.964], [8.474, 5.636, 21.991], [5.988, 7.38, 23.74], [6.491, 9.138, 19.447], [7.36, 3.886, 22.272], [5.858, 1.034, 16.372], [4.695, 2.133, 23.376], [8.797, 4.15, 16.401], [5.949, 2.14, 21.794], [6.972, 7.322, 20.228], [0.739, 7.385, 23.754], [5.95, 9.129, 21.787], [2.111, 3.883, 22.271], [2.112, 0.382, 22.273], [7.713, 3.753, 15.079], [9.258, 1.97, 13.159], [3.873, 6.628, 19.634], [0.848, 1.878, 16.098], [5.082, 7.824, 15.364], [3.86, 4.199, 14.234], [0.5, 9.473, 17.989], [8.672, 3.627, 13.63], [0.132, 6.046, 15.692], [3.216, 0.357, 19.088], [7.167, 3.932, 20.131], [9.075, 0.197, 13.355], [4.876, 2.234, 17.593], [2.476, 2.944, 11.786], [3.814, 2.038, 11.113], [10.484, 1.938, 11.899], [7.576, 2.268, 18.154], [8.416, 9.03, 15.374], [5.506, 7.734, 18.077], [7.77, 1.88, 12.023], [6.789, 2.275, 15.201], [4.691, 3.89, 19.511]]}, "structure_after_r2SCAN": {"cell_angstrom": [10.5, 10.5, 29.0], "elements": "Si O O O O O O Si O Si O O Si O Si Si O O O O O O O Si O Si Si Si O Si O O Si O Si O O O Si Si O O O O O O Si Si O O O O O O Si Si O O O O O Si Si O O O O Si O Si O Si Hf O O Hf O O Hf Hf Hf O O Hf O O Hf O O O O O O Hf Hf O O Hf O O O O O O O O Hf O O Hf O O Hf Hf O O Hf O O O O O O Hf O Hf O O O Hf O O O Hf Hf Hf Hf O O O O O Hf Hf Ge Ge O Ge O Ba O O Ba Ge O O O O Ge O O Ge O O O O", "tags": "1110101010101110100110010101011000111110100101100001110011010011010000012111122211122211212122121112111211122212212212112221211112122121212122221111111111111111111111", "positions_angstrom": [[9.543, 9.215, 12.754], [2.898, 8.202, 11.741], [0.544, 6.928, 11.576], [4.388, 4.452, 6.079], [4.483, 10.31, 15.11], [7.135, 4.186, 6.012], [0.347, 4.39, 11.2], [8.097, 5.47, 6.388], [4.455, 6.08, 12.974], [2.338, 1.19, 5.824], [6.367, 1.35, 9.808], [5.652, 2.505, 7.456], [5.432, 8.15, 9.571], [7.691, 6.302, 10.141], [1.579, 9.183, 16.754], [0.326, 8.301, 8.448], [4.512, 9.38, 10.122], [5.387, 7.601, 8.057], [7.51, 8.94, 6.99], [3.492, 0.445, 11.92], [2.65, 5.644, 11.058], [2.685, 3.723, 7.791], [7.8, 0.941, 7.581], [1.251, 5.501, 11.943], [9.202, 10.196, 5.435], [6.749, 2.477, 10.934], [0.176, 9.542, 5.766], [3.877, 6.516, 11.621], [9.549, 5.746, 5.687], [0.863, 2.872, 11.092], [8.61, 8.354, 11.737], [5.148, 8.707, 5.795], [6.307, 1.23, 8.228], [0.181, 9.492, 7.38], [1.288, 8.291, 11.201], [7.895, 7.303, 16.013], [9.434, 8.164, 9.261], [6.914, 8.7, 9.853], [7.382, 5.039, 9.16], [5.132, 10.328, 6.051], [1.842, 7.68, 16.234], [1.743, 5.409, 5.851], [5.978, 4.854, 8.293], [4.907, 6.898, 10.457], [0.517, 6.892, 7.658], [3.56, 1.852, 9.404], [5.247, 9.034, 14.447], [0.481, 6.482, 6.084], [0.49, 7.967, 5.298], [2.345, 2.781, 5.366], [3.814, 0.568, 5.506], [0.52, 9.414, 12.051], [1.441, 8.57, 9.607], [1.482, 5.271, 13.489], [2.765, 4.144, 6.221], [6.256, 7.944, 6.726], [7.408, 3.743, 10.136], [5.035, 9.001, 12.82], [8.501, 5.274, 7.963], [5.219, 2.811, 11.575], [6.557, 0.323, 5.388], [7.849, 10.387, 6.319], [4.05, 9.473, 11.661], [6.803, 9.52, 14.644], [1.267, 0.123, 5.194], [1.018, 2.481, 9.524], [5.297, 0.058, 7.677], [2.272, 2.344, 8.537], [1.971, 1.234, 7.407], [5.749, 4.013, 6.902], [7.004, 6.656, 6.108], [8.219, 7.844, 10.262], [9.778, 1.847, 23.198], [1.986, 2.896, 16.195], [10.281, 1.591, 17.499], [0.574, 5.26, 19.421], [6.548, 10.05, 17.512], [3.38, 3.596, 23.624], [1.938, 7.094, 22.102], [4.529, 5.344, 23.19], [3.093, 3.524, 17.926], [8.4, 8.791, 18.888], [1.041, 7.185, 19.843], [9.776, 5.346, 23.206], [5.778, 5.345, 21.606], [5.82, 0.094, 23.572], [0.551, 1.85, 19.466], [1.842, 3.583, 19.828], [8.629, 7.097, 23.633], [9.831, 3.436, 19.519], [8.632, 0.103, 23.632], [9.745, 0.326, 19.731], [8.63, 3.595, 23.628], [4.527, 8.842, 23.196], [10.299, 8.825, 19.647], [0.528, 8.839, 21.621], [1.716, -0.144, 20.01], [8.308, 4.025, 18.267], [9.544, 8.3, 14.133], [0.571, 3.598, 23.571], [9.537, 5.648, 18.28], [10.392, 1.974, 14.532], [2.379, 1.591, 18.397], [3.056, 8.843, 21.808], [6.691, 5.195, 17.877], [1.5, -0.008, 15.824], [3.285, 6.859, 17.628], [8.307, 1.847, 21.809], [0.572, 0.096, 23.571], [7.193, 7.096, 22.099], [6.407, 4.884, 14.907], [3.38, 7.094, 23.623], [9.779, 8.846, 23.208], [5.523, 5.5, 19.535], [8.306, 8.848, 21.822], [3.052, 5.345, 21.807], [6.144, 6.352, 16.257], [0.535, 1.845, 21.615], [4.658, 0.07, 19.522], [1.851, 5.256, 17.82], [0.526, 5.349, 21.619], [3.059, 1.843, 21.814], [5.821, 3.601, 23.571], [5.866, 1.949, 19.366], [3.381, 0.092, 23.627], [8.527, 0.271, 18.057], [8.9, 10.159, 16.203], [7.068, 0.246, 19.964], [2.966, 9.248, 17.73], [7.194, 0.097, 22.104], [4.168, 5.256, 16.78], [8.305, 5.347, 21.818], [5.82, 7.091, 23.567], [6.346, 8.866, 19.26], [7.191, 3.598, 22.099], [5.788, 0.835, 16.194], [4.527, 1.844, 23.203], [8.647, 3.921, 16.291], [5.781, 1.851, 21.62], [6.808, 7.045, 20.055], [0.57, 7.097, 23.58], [5.781, 8.84, 21.614], [1.942, 3.594, 22.098], [1.944, 0.093, 22.1], [7.588, 3.597, 14.932], [9.191, 1.873, 13.084], [3.721, 6.34, 19.475], [0.753, 1.619, 15.967], [4.984, 7.652, 15.21], [3.763, 4.067, 14.178], [0.358, 9.172, 17.806], [8.665, 3.56, 13.567], [-0.038, 5.803, 15.54], [3.07, 0.06, 18.903], [7.009, 3.657, 19.963], [8.976, 0.104, 13.268], [4.758, 1.988, 17.418], [2.386, 2.86, 11.779], [3.749, 1.983, 11.113], [10.369, 1.862, 11.779], [7.431, 2.022, 17.988], [8.296, 8.844, 15.29], [5.322, 7.512, 17.917], [7.662, 1.835, 12.029], [6.656, 2.126, 15.01], [4.546, 3.61, 19.347]]}, "run_times": ["melt and quench of 2 cells with the learned potential PET-MAD, 64 runs (166 atoms): 2,185 to 6,612 s each on 4 vCPUs (AMD EPYC, Intel Xeon).", "r²SCAN relaxation, 128 runs (166 atoms): 106 to 1,053 s each on 16 vCPUs (AMD EPYC, Intel Xeon).", "HSE06 single point, 4 runs (166 atoms): 388 to 528 s each on 16 vCPUs (AMD EPYC)."]}